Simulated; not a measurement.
{"material": "amorphous Co₇₄B₂₆", "nominal_atomic_percent": {"B": 26.0, "Co": 74.0}, "how_its_cells_were_made": "The learned potential PET-OMat-S 1.0 cooled 4 melts of about 100 atoms (starting temperature 2400 to 2700 K) at 66 to 74 K/ps, with its pressure corrected to DFT's, to 45% of their starting temperature, and then to 300 K in a few ps. VASP, in r²SCAN at one k-point, with collinear spin from a ferromagnetic start, then relaxed each glass's atoms and volume at 0 K. So fast a quench leaves more disorder than a real glass has, and the composition may really crystallise or unmix.", "cell": "Number 1 of 4. One cell's values scatter about the glass's.", "atoms_in_the_cell": {"B": 26, "Co": 74}, "structure": {"method": "A learned potential's quench, relaxed in r²SCAN by VASP.", "cubic_cell_side_angstrom": 9.799, "positions_angstrom": {"B": [[7.47, 2.11, 7.2], [6.46, 8.15, 4.87], [0.68, 8.16, 5.31], [2.59, 2.95, 8.45], [7.8, 3.73, 6.7], [7.64, 6.82, 5.24], [0.51, 6.32, 0.68], [5.36, 2.12, 9.25], [9.14, 8.65, 8.46], [5.32, 8.92, 1.76], [0.03, 6.03, 6.75], [7.1, 6.86, 1.13], [5.86, 1.74, 4.01], [0.67, 2.67, 4.91], [7.63, 3.46, 0.22], [0.45, 7.51, 3.46], [8.17, 0.88, 1.52], [1.14, 9.8, 1.67], [2.76, 8.38, 8.02], [0.53, 3.45, 2.03], [0.96, 3.5, 8.03], [3.37, 9.11, 4.09], [5.8, 5.64, 8.06], [3.26, 5.98, 5.86], [7.31, 2.89, 4.06], [3.06, 6.27, 2.06]], "Co": [[8.54, 7.06, 9.52], [9.77, 4.11, 6.36], [7.28, 1.52, 9.56], [6.39, 3.57, 8.19], [4.77, 8.81, 7.51], [3.78, 7.82, 0.36], [3.65, 3.33, 5.19], [5.9, 1.16, 1.85], [4.37, 7.71, 5.4], [1.63, 7.76, 1.76], [1.22, 5.45, 2.5], [5.65, 3.43, 1.03], [3.28, 0.76, 7.92], [9.45, 2.27, 0.72], [1.72, 7.06, 6.75], [6.77, 7.81, 2.83], [7.64, 0.68, 3.52], [3.42, 9.78, 2.08], [9.15, 8.99, 2.23], [7.72, 2.78, 2.16], [4.99, 0.08, 9.71], [9.31, 4.03, 3.7], [7.89, 5.57, 7.46], [6.13, 2.77, 5.75], [2.31, 9.61, 0.01], [2.34, 1.35, 4.38], [6.33, 7.2, 6.74], [1.72, 4.89, 5.11], [8.92, 6.7, 2.23], [0.43, 5.43, 8.56], [1.82, 2.29, 6.54], [9.54, 9.77, 0.14], [4.25, 2.85, 7.42], [4.03, 2.13, 2.93], [4.35, 4.56, 9.16], [8.56, 8.42, 4.39], [8.82, 3.21, 8.42], [9.53, 6.21, 4.8], [3.42, 4.15, 1.69], [0.01, 1.65, 3.19], [2.51, 4.7, 7.35], [6.86, 5.27, 9.76], [4.38, 1.01, 5.64], [4.21, 7.64, 2.9], [5.85, 7.34, 9.25], [1.09, 7.7, 9.09], [2.52, 5.92, 0.13], [7.08, 0.08, 5.83], [1.86, 1.81, 1.69], [7.14, 9.0, 0.84], [7.12, 8.96, 8.26], [8.54, 2.26, 5.45], [9.11, 4.68, 0.89], [7.48, 4.75, 5.03], [2.0, 3.4, 3.43], [3.68, 5.32, 3.81], [2.53, 9.25, 5.9], [5.1, 5.89, 1.57], [2.24, 7.16, 4.3], [3.59, 2.12, 0.22], [3.93, 6.62, 7.8], [7.2, 5.15, 2.42], [0.11, 0.41, 5.46], [1.01, 9.51, 7.57], [8.94, 7.81, 6.72], [1.32, 9.31, 3.62], [8.77, 0.75, 7.63], [5.84, 6.19, 4.23], [5.35, 9.57, 3.86], [5.83, 1.1, 7.6], [1.12, 1.64, 8.89], [1.55, 3.8, 0.24], [5.08, 4.99, 6.25], [5.58, 3.82, 3.52]]}}, "density": {"method": "The volume that VASP's r²SCAN gave after the learned potential's quench.", "known_error": "Against 31 measured amorphous metals it was 3% high on average, and its root-mean-square error in a change was 9%.", "g_per_cm3": 8.19}}